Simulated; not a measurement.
{"material": "amorphous SiO₂/largely crystalline HfO₂ with an oxide layer of 75% Li and 25% Y", "family": "dipole layers between amorphous silica and largely crystalline hafnia", "design": {"dopant": "Y", "codopant": "Li", "share": 75}, "added_cations_1e14_per_cm2": {"Li": 5.44, "Y": 1.81}, "method": "Learned potentials made this structure. NEP89 quenched the two films, and PET-MAD relaxed them, and then, with every mass set to 25 u, melted the middle of the stack at 5000 K, held it at 3200 K for 4.5 ps, cooled it to 1400 K in 9 ps and then to 100 K, and relaxed it. r²SCAN at 500 eV (PAW, Γ point, dipole correction) then relaxed it for up to 12 steps, towards 0.12 eV/Å. Atoms tagged 0 stayed where the potentials put them, and those tagged 2 moved as one body. The undoped stacks' and crystalline oxides' values were calculated beforehand in the DFT code, with the same PAW files. A threshold shift is the vacuum step of a blank, which is the same stack with a layer of HfO₂, less this stack's.", "check_against_measurements": "This method missed its check: for six elements, differences between mean shifts were 0.32 V off, where 0.25 was allowed and predicting no change gives 0.44. That supports a large change's direction, and not its size. The other quantities are unchecked. No measured shift was compared for Li. Measured with Y alone, in other stacks: −0.14 V for 0.1 nm of its oxide, and −0.22 V for 0.7 nm (Zheng et al., IEEE Transactions on Electron Devices, 2022).", "limits": "There is no silicon channel, gate metal or fixed charge, and the layer was put at the interface by hand. The potentials have no explicit long-range electrostatics. PET-MAD's energies favour large dipoles more than r²SCAN's do, so it probably exaggerates differences between layers. The slab's free faces can set its gap. The melt's height is fixed by an assumed volume for each oxide, which the added thickness mostly repeats.", "note": "This is one small glass. Its step scatters from glass to glass by 0.6 to 1.2 V, depending on the layer, so only the mean of many is a prediction. A state's shares are as the DFT code divides it among the atoms, and another division would give other shares.", "zero_of_the_shifts": "The blank only adds HfO₂ to HfO₂, which should shift nothing, yet its vacuum step lies 0.26 ± 0.05 V from that of the stack with no layer, for an unknown cause. So the zero of these shifts is unsure by about that much, and those from the blank were mostly more negative than the measured ones.", "threshold_shift_of_all_cells_V": {"mean": -0.751, "standard_error": 0.082, "cells": 127, "mean_from_the_stack_with_no_layer": -0.49}, "r2SCAN": {"vacuum_step_hafnia_less_silica_eV": -1.009, "slab_gap_eV": 3.755, "highest_filled_state_shares": {"O": 0.93, "Si": 0.07, "Hf": 0.0, "Li": 0.0, "Y": 0.0}, "lowest_empty_state_shares": {"O": 0.58, "Si": 0.07, "Hf": 0.14, "Li": 0.13, "Y": 0.08}, "threshold_shift_V": -0.357, "largest_force_left_eV_per_angstrom": 0.14, "dopants": {"Li": {"effective_coordination_number": 2.9, "oxygen_bond_angstrom": 1.942, "share_of_its_oxygens_on_Si": 0.5, "share_of_its_oxygens_on_Hf": 0.72}, "Y": {"effective_coordination_number": 5.14, "oxygen_bond_angstrom": 2.227, "share_of_its_oxygens_on_Si": 0.18, "share_of_its_oxygens_on_Hf": 0.82}}, "Si_O_Si_bridges": 43, "oxygens_on_one_Si": 10, "O_O_bonds": 0}, "structure_from_the_learned_potentials": {"cell_angstrom": [10.5, 10.5, 28.0], "elements": "O O O O O Si Si O Si Si Si Si O O O O O O Si O O O Si O Si Si O Si Si O O O O O O Si O O O O Si O O O O Si Si Si O O O Si Si Si O O O O O O O Si O O O Si O O Si Si O O Hf O O O Hf Hf O O O O Hf O O Hf O O Hf O Hf O O O Hf O O O O O Hf Hf O O O O O O O Hf O O O O O O O Hf Hf Hf Hf O O O O O Hf O O Hf Hf O O Hf Hf O O Hf Hf O Hf Hf O O O Li O O Y Y Li Li Li O Li O O Li", "tags": "00011101110100101100001110110011101000110001010010101100001001111000111112211211212111211122221112222112222221121112112221112222221211211211122111111111111111", "positions_angstrom": [[0.65, 7.372, 8.758], [7.923, 1.244, 8.987], [8.606, 9.774, 5.974], [10.455, 3.079, 12.497], [2.605, 9.648, 10.824], [7.445, 7.111, 10.096], [7.054, 9.508, 6.416], [6.264, 8.148, 10.231], [8.439, 2.781, 9.324], [4.8, 3.381, 11.254], [3.577, 5.791, 7.349], [5.149, 4.013, 15.34], [9.646, 9.429, 8.281], [1.666, 3.479, 5.422], [8.944, 7.776, 10.312], [0.365, 2.667, 7.52], [6.752, 4.223, 15.265], [7.064, 9.746, 12.205], [6.63, 6.561, 7.152], [2.725, 1.775, 7.043], [2.504, 6.864, 6.749], [7.392, 6.573, 8.596], [0.475, 2.332, 13.843], [1.378, 1.52, 11.261], [3.535, 2.023, 13.693], [6.426, 0.661, 8.724], [5.276, 2.967, 9.861], [7.434, 4.498, 11.848], [10.016, 9.482, 6.713], [9.395, 3.806, 5.649], [9.996, 2.626, 9.856], [7.283, 5.988, 11.226], [5.662, 0.149, 10.106], [0.58, 0.2, 6.53], [3.945, 2.309, 12.174], [1.262, 1.297, 7.533], [8.175, 3.65, 7.962], [7.003, 2.709, 5.723], [7.897, 3.516, 10.663], [3.86, 4.795, 11.3], [0.353, 3.848, 6.373], [1.536, 0.612, 8.962], [5.041, 6.431, 7.44], [3.297, 0.491, 14.122], [3.737, 4.37, 6.603], [2.977, 8.374, 11.754], [5.783, 1.675, 6.032], [3.136, 2.977, 6.038], [5.946, 4.015, 12.329], [4.432, 2.27, 5.305], [0.32, 0.742, 13.974], [7.929, 3.869, 6.375], [2.659, 5.398, 10.39], [1.409, 0.12, 10.452], [6.676, 9.743, 7.989], [6.801, 7.912, 6.247], [5.627, 1.62, 7.666], [6.175, 0.134, 5.59], [8.657, 6.241, 16.719], [0.434, 5.36, 6.99], [0.163, 8.031, 6.297], [10.134, 8.466, 9.463], [0.109, 9.588, 10.61], [2.552, 6.928, 11.041], [10.181, 3.069, 15.067], [0.928, 6.899, 7.203], [2.892, 5.455, 8.78], [7.207, 5.324, 6.265], [5.892, 9.415, 11.198], [0.579, 2.952, 10.998], [1.415, 4.322, 10.656], [2.066, 8.42, 13.134], [1.682, 9.796, 14.62], [1.639, 0.12, 20.682], [10.383, 8.225, 22.692], [6.981, 6.443, 19.036], [8.813, 4.706, 15.09], [3.386, 1.536, 21.166], [5.006, 6.39, 17.096], [6.911, 9.31, 18.82], [6.888, 0.166, 22.637], [0.063, 8.663, 15.159], [10.384, 6.785, 21.169], [5.478, 1.079, 16.95], [10.392, 3.931, 18.818], [8.645, 5.102, 18.583], [5.135, 7.899, 20.879], [1.752, 6.508, 16.92], [1.731, 0.019, 18.524], [1.57, 3.772, 16.947], [5.136, 9.372, 22.267], [8.647, 5.371, 20.683], [3.386, 0.167, 22.639], [8.632, 7.897, 20.881], [10.434, 2.475, 17.319], [3.403, 1.222, 18.982], [8.629, 8.925, 16.914], [6.882, 8.225, 22.695], [5.135, 2.651, 20.875], [6.887, 5.416, 22.638], [5.136, 4.122, 22.266], [1.651, 5.104, 18.602], [10.404, 1.216, 19.011], [10.388, 5.416, 22.642], [3.386, 5.417, 22.64], [3.386, 8.227, 22.693], [8.647, 0.119, 20.683], [1.638, 5.369, 20.683], [10.388, 0.165, 22.64], [10.28, 7.672, 16.962], [1.289, 1.0, 16.81], [8.636, 2.648, 20.88], [3.321, 6.557, 19.062], [10.483, 5.822, 14.745], [0.16, 9.167, 18.309], [1.635, 7.898, 20.882], [8.688, 3.682, 16.964], [3.503, 7.764, 17.387], [3.384, 6.787, 21.168], [6.883, 6.786, 21.169], [1.636, 9.372, 22.268], [4.993, 3.666, 16.944], [3.331, 4.069, 18.888], [2.545, 9.079, 16.188], [5.14, 0.124, 20.682], [10.388, 2.975, 22.69], [8.636, 9.371, 22.268], [6.884, 2.976, 22.692], [1.638, 2.648, 20.878], [1.638, 4.121, 22.267], [8.684, 10.29, 18.53], [3.388, 2.976, 22.692], [3.338, 9.227, 18.754], [5.044, 5.049, 18.608], [6.885, 1.538, 21.167], [10.298, 6.505, 18.847], [8.654, 1.153, 16.986], [8.639, 4.121, 22.267], [5.152, 10.393, 18.541], [6.978, 1.305, 19.031], [6.906, 2.44, 17.375], [10.387, 1.535, 21.166], [5.137, 5.372, 20.681], [6.846, 3.957, 18.712], [4.556, 8.686, 11.98], [4.602, 10.469, 15.638], [5.104, 9.002, 16.918], [4.688, 2.588, 14.664], [6.836, 7.723, 17.308], [1.901, 4.935, 15.229], [9.263, 10.178, 15.54], [8.693, 9.889, 11.529], [3.44, 2.63, 17.701], [2.075, 2.834, 14.019], [0.254, 7.39, 13.774], [8.355, 4.657, 13.154], [4.109, 5.095, 14.7], [4.765, 5.501, 12.888]]}, "structure_after_r2SCAN": {"cell_angstrom": [10.5, 10.5, 28.0], "elements": "O O O O O Si Si O Si Si Si Si O O O O O O Si O O O Si O Si Si O Si Si O O O O O O Si O O O O Si O O O O Si Si Si O O O Si Si Si O O O O O O O Si O O O Si O O Si Si O O Hf O O O Hf Hf O O O O Hf O O Hf O O Hf O Hf O O O Hf O O O O O Hf Hf O O O O O O O Hf O O O O O O O Hf Hf Hf Hf O O O O O Hf O O Hf Hf O O Hf Hf O O Hf Hf O Hf Hf O O O Li O O Y Y Li Li Li O Li O O Li", "tags": "00011101110100101100001110110011101000110001010010101100001001111000111112211211212111211122221112222112222221121112112221112222221211211211122111111111111111", "positions_angstrom": [[0.65, 7.372, 8.758], [7.923, 1.244, 8.987], [8.606, 9.774, 5.974], [10.468, 3.055, 12.384], [2.612, 9.541, 10.791], [7.437, 7.143, 10.08], [7.054, 9.508, 6.416], [6.329, 8.245, 10.19], [8.454, 2.778, 9.313], [5.039, 3.271, 11.135], [3.577, 5.791, 7.349], [5.451, 3.854, 15.043], [9.646, 9.429, 8.281], [1.666, 3.479, 5.422], [8.955, 7.751, 10.315], [0.365, 2.667, 7.52], [7.09, 3.818, 15.08], [7.08, 9.818, 12.213], [6.63, 6.561, 7.152], [2.725, 1.775, 7.043], [2.504, 6.864, 6.749], [7.392, 6.573, 8.596], [0.651, 2.286, 13.635], [1.449, 1.488, 11.236], [3.697, 1.888, 13.458], [6.426, 0.661, 8.724], [5.723, 2.916, 9.807], [7.528, 4.582, 11.792], [10.016, 9.482, 6.713], [9.395, 3.806, 5.649], [10.034, 2.524, 9.792], [7.111, 6.039, 11.197], [5.642, 0.173, 10.096], [0.58, 0.2, 6.53], [4.167, 2.134, 11.944], [1.262, 1.297, 7.533], [8.175, 3.65, 7.962], [7.003, 2.709, 5.723], [8.139, 3.689, 10.623], [4.033, 4.636, 11.122], [0.353, 3.848, 6.373], [1.536, 0.612, 8.962], [5.041, 6.431, 7.44], [3.451, 0.378, 13.959], [3.737, 4.37, 6.603], [3.071, 8.341, 11.799], [5.783, 1.675, 6.032], [3.136, 2.977, 6.038], [6.11, 3.922, 12.273], [4.432, 2.27, 5.305], [0.446, 0.699, 13.77], [7.929, 3.869, 6.375], [2.76, 5.325, 10.389], [1.45, 0.072, 10.443], [6.676, 9.743, 7.989], [6.801, 7.912, 6.247], [5.627, 1.62, 7.666], [6.175, 0.134, 5.59], [8.999, 6.296, 16.363], [0.434, 5.36, 6.99], [0.163, 8.031, 6.297], [10.135, 8.462, 9.463], [0.126, 9.568, 10.611], [2.715, 6.817, 11.146], [10.468, 3.049, 14.888], [0.928, 6.899, 7.203], [2.892, 5.455, 8.78], [7.207, 5.324, 6.265], [5.928, 9.468, 11.188], [0.623, 2.905, 10.905], [1.501, 4.266, 10.627], [2.266, 8.409, 13.21], [1.758, 9.927, 14.72], [1.968, 0.163, 20.344], [10.712, 8.268, 22.354], [7.325, 6.516, 18.673], [9.2, 4.77, 14.87], [3.715, 1.579, 20.828], [5.316, 6.414, 16.776], [7.126, 9.341, 18.437], [7.216, 0.21, 22.299], [0.187, 8.693, 14.886], [10.713, 6.828, 20.831], [5.933, 1.066, 16.557], [10.73, 3.987, 18.514], [8.968, 5.185, 18.258], [5.464, 7.942, 20.541], [2.134, 6.361, 16.606], [2.033, -0.07, 18.191], [1.973, 3.635, 16.677], [5.464, 9.416, 21.929], [8.975, 5.414, 20.345], [3.714, 0.21, 22.301], [8.961, 7.94, 20.543], [10.746, 2.498, 17.039], [3.668, 1.227, 18.56], [8.936, 8.972, 16.679], [7.21, 8.268, 22.357], [5.464, 2.694, 20.537], [7.216, 5.459, 22.3], [5.465, 4.165, 21.928], [1.991, 5.058, 18.291], [10.773, 1.276, 18.675], [10.717, 5.459, 22.304], [3.715, 5.461, 22.302], [3.715, 8.27, 22.355], [8.976, 0.162, 20.345], [1.967, 5.413, 20.345], [10.717, 0.208, 22.302], [10.669, 7.856, 16.814], [1.495, 0.857, 16.36], [8.965, 2.691, 20.542], [3.661, 6.568, 18.748], [10.894, 5.696, 14.372], [0.293, 9.249, 18.281], [1.964, 7.941, 20.544], [9.06, 3.746, 16.725], [3.768, 7.747, 17.138], [3.713, 6.83, 20.83], [7.212, 6.83, 20.831], [1.965, 9.415, 21.93], [5.223, 3.654, 16.661], [3.674, 4.079, 18.651], [2.176, 8.927, 16.481], [5.469, 0.167, 20.344], [10.716, 3.018, 22.352], [8.965, 9.414, 21.93], [7.213, 3.02, 22.354], [1.967, 2.691, 20.54], [1.967, 4.164, 21.929], [8.913, 10.358, 18.241], [3.717, 3.019, 22.354], [3.71, 9.217, 18.521], [5.373, 5.06, 18.279], [7.214, 1.581, 20.829], [10.644, 6.561, 18.528], [8.97, 1.2, 16.665], [8.968, 4.165, 21.929], [5.431, 10.461, 18.165], [7.284, 1.358, 18.708], [7.261, 2.519, 16.993], [10.716, 1.578, 20.828], [5.466, 5.415, 20.343], [7.169, 4.019, 18.358], [4.64, 8.703, 11.961], [5.197, 10.59, 15.146], [5.24, 9.05, 16.476], [4.844, 2.452, 14.434], [7.103, 7.78, 16.918], [2.285, 4.858, 14.95], [9.375, 10.223, 15.267], [8.771, 9.798, 11.637], [3.673, 2.713, 17.399], [2.266, 2.743, 13.712], [0.622, 7.404, 13.608], [8.461, 4.916, 13.044], [4.494, 5.003, 14.389], [5.003, 5.528, 12.617]]}, "run_times": ["melt and quench of 2 cells with the learned potential PET-MAD, 64 runs (158 atoms): 1,985 to 5,179 s each on 4 vCPUs (AMD EPYC, Intel Xeon).", "r²SCAN relaxation, 127 runs (158 atoms): 90 to 595 s each on 16 vCPUs (AMD EPYC, Intel Xeon).", "HSE06 single point, 4 runs (158 atoms): 403 to 1,016 s each on 16 vCPUs (AMD EPYC, Intel Xeon)."]}